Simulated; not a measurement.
{"property": "how strain changes a hop's barrier", "host": "wurtzite AlN", "formula": "AlN", "defect": "an interstitial S", "symbol": "S_i", "method": "Plane-wave PAW DFT, in a supercell of 160 sites with one k-point away from Γ, Gaussian smearing of 0.01 eV and no symmetry, at 0 K and without vibrations, dispersion or spin–orbit coupling. The starts are the lowest form and the highest saddle of the lowest path for long-range travel that a search with elastic bands had found in r²SCAN, without strain and with an older build. r²SCAN relaxed the atoms to 0.005 eV/Å without strain, and to 0.01 at each strain of the series. The saddle, to twice those forces, came from a minimum-mode search that tested its curvature and order once but not its ends, and was mostly followed by relaxations across that mode and our own Newton steps along it. HSE06 and PBEsol each moved the atoms again, without strain. Each method has its own lattice and elastic constants, and its cutoff's middle is 570 eV in r²SCAN, 510 eV in HSE06 and 510 eV in PBEsol. Each relaxed cell was searched for lower electronic states. A strained one starts from the unstrained structure and magnetic order, so another form may come lower under strain. Dipoles come from the stress less the perfect supercell's, averaged over the defect's own symmetry. Charged formation energies have Kumagai and Oba's correction, with r²SCAN's static permittivity and its slope in the strain. Their dipoles take the band edge's own slope, in place of the program's estimated offset. A barrier is a plain difference of energies.", "known_error": "This kind missed its check against measurements. The main methods missed five measured migration volumes, all small, by 93% of their mean size on average. Only one was in a host with a gap, germanium, where r²SCAN has the right sign but over twice the size. No saddle's anisotropy was checked. A migration volume can depend on the supercell's size, mostly in oxides and Ge. In r²SCAN a larger supercell changed 13 of 77 migration volumes by over 10% and 0.5 Å³, with a median of 19% among those. Ten of them were among the 32 in oxides, and two among the five in Ge.", "definitions": "Strain and stress are positive in tension. The conventional cell's a lies along x and its b in the plane of x and y, and tensors are listed as xx, yy, zz, yz, xz and xy. The elastic dipole is minus the formation energy's slope in the strain, with the atoms' chemical potentials fixed. The relaxation volume is that energy's slope in the pressure, where 1 Å³ is 6.24 meV/GPa. It's the crystal's change of volume at a fixed number of sites. An atom's listed neighbours are only its nearest, and may leave out bonds that are over about a tenth longer. A charged defect's values depend on where its electrons go, and have the Fermi level tied to the valence band's top unless they name the conduction band. Where a strain splits either edge, dipoles and slopes take its mean. The barrier is the saddle's energy over the lowest form's, which needn't lie beside it, and leaves out the defect's formation. The migration dipole is the saddle's less the mean over the lowest form's orientations, and a positive migration volume means that pressure raises the barrier. Under biaxial strain the crystal is a film on the named plane with a free face, and under uniaxial stress a bar along the named direction with free sides, both by linear elasticity. Slopes are for the printed orientation under each equivalent plane or direction. The series takes at each sign the one that lowers the energy most, as if the defect could turn, and does so for the form and the saddle separately, so it gives the easiest copy of this hop, which needn't be enough for long-range travel. The barrier's slopes hold only while a strain splits the lowest form's orientations by less than kT.", "notes": ["In its lowest form the added S has taken a site of N, and the atom between the sites is the N that it ousted.", "The search for this path had a lower r²SCAN barrier in a larger supercell, so the barrier here, and any rate from it, probably depends on the cell's size.", "In the search its energy depended noticeably on the supercell's size.", "Another form lay within 0.15 eV of the lowest, and could fall below it under strain.", "This charge needn't be the stable one at a given Fermi level.", "Without strain, one such path runs only within one plane, or any equivalent one, and the search found none as low that spreads further."], "host_crystal": {"space_group": "P6_3mc", "a_b_c_Å": {"r²SCAN": [3.107, 3.107, 4.979], "HSE06": [3.105, 3.105, 4.968], "PBEsol": [3.113, 3.113, 4.982]}, "volume_per_atom_Å3": {"r²SCAN": 10.41, "HSE06": 10.37, "PBEsol": 10.45}, "bulk_modulus_GPa": {"r²SCAN": 210, "HSE06": 212, "PBEsol": 200}, "elastic_constants_in_r²SCAN_GPa": {"C11": 407, "C12": 137, "C13": 105, "C33": 383, "C44": 123, "C66": 135}, "band_gap_eV": {"r²SCAN": 4.91, "HSE06": 5.62, "PBEsol": 4.11}, "gap_under_pressure_meV_per_GPa": {"r²SCAN": 42.1, "HSE06": 43.7, "PBEsol": 41.2}}, "lowest_form": {"charge": -2, "net_spin_μB": 0, "structure_in_r²SCAN": {"point_group_within_0.1_Å": "m", "in_words": "One S has 4 Al at 2.16 to 2.26 Å, and lies 0.20 Å from a site of N, which in the perfect crystal has 4 neighbours at a mean 1.89 Å. One N lies between the sites, with 6 Al at 1.95 to 2.10 Å and 3 N at 2.31 to 2.32 Å. The host's other largest moves are Al by 0.46 Å, N by 0.42 Å, N by 0.41 Å and Al by 0.35 Å.", "nearest_atoms_Å": ["S 0.79 0.45 -0.98", "N -0.79 -0.45 0.98", "Al -1.02 1.27 0.09", "Al 0.55 0.32 2.18", "Al -2.25 -1.30 -0.03", "Al 0.58 -1.53 0.08", "Al -2.28 0.32 2.24", "Al -0.86 -2.14 2.23", "Al 2.50 1.44 -0.11", "Al 0.73 0.41 -3.15", "N -0.90 1.65 1.95", "N 0.96 -1.61 1.93", "N -2.64 -1.54 1.86"]}, "Bader_charges_and_volumes_in_r²SCAN": "S -1.75 e and 22.1 Å³; N -2.49 e and 12.5 Å³; the perfect host's Al +2.50 e and 3.7 Å³; the perfect host's N -2.50 e and 17.1 Å³", "elastic_dipole_eV": {"r²SCAN": [38.6, 38.2, 11.0, -0.8, -1.4, 0.4], "HSE06": [38.6, 38.2, 11.1, -0.8, -1.3, 0.4], "PBEsol": [36.1, 35.8, 9.3, -0.7, -1.2, 0.3]}, "relaxation_volume_Å3": {"r²SCAN": 21.5, "HSE06": 21.3, "PBEsol": 20.6}, "relaxation_volume_with_the_Fermi_level_at_the_conduction_band_Å3": {"r²SCAN": 8.0, "HSE06": 7.3, "PBEsol": 7.4}}, "saddle": {"charge": -2, "net_spin_μB": 0, "structure_in_r²SCAN": {"point_group_within_0.1_Å": "1", "in_words": "One S lies between the sites, with 3 Al at 2.12 to 2.17 Å, 3 N at 2.47 to 2.54 Å and 1 Al at 2.48 Å. One N lies between the sites, with 4 Al at 1.77 to 2.04 Å. One N lies between the sites, with 4 Al at 1.76 to 1.95 Å. A site of N, which in the perfect crystal has 4 neighbours at a mean 1.89 Å, is empty, with 3 Al at 1.98 to 2.01 Å and 1 Al at 2.36 Å from its middle. A site of N, which in the perfect crystal has 4 neighbours at a mean 1.89 Å, is empty, with 3 Al at 1.93 to 2.06 Å and 1 Al at 2.52 Å from its middle. The host's other largest moves are Al by 0.62 Å, N by 0.53 Å, Al by 0.47 Å and Al by 0.36 Å.", "nearest_atoms_Å": ["N 0.89 -1.45 0.68", "N -0.76 1.49 0.79", "S -0.27 -0.04 -1.09", "Al -0.71 3.24 0.60", "Al 2.45 -2.28 0.56", "Al -0.75 -2.25 0.56", "Al -2.23 0.41 0.55", "Al 0.85 0.46 0.69", "Al -0.74 1.41 2.73", "Al 0.87 -1.41 2.71", "Al -0.64 1.28 -2.71", "Al 0.80 -1.24 -2.54", "Al -2.18 -1.29 -2.03", "N 1.07 0.54 -3.15", "Al 0.94 0.47 -4.92"]}, "Bader_charges_and_volumes_in_r²SCAN": "S -1.76 e and 20.0 Å³; N -2.44 e and 15.9 Å³; N -2.43 e and 15.4 Å³", "elastic_dipole_eV": {"r²SCAN": [37.7, 38.3, 33.2, -1.7, 0.3, 2.8], "HSE06": [37.6, 38.9, 32.8, -1.8, 0.7, 2.9], "PBEsol": [35.9, 36.4, 29.3, -1.4, 0.5, 2.6]}, "relaxation_volume_Å3": {"r²SCAN": 27.7, "HSE06": 27.4, "PBEsol": 26.8}, "relaxation_volume_with_the_Fermi_level_at_the_conduction_band_Å3": {"r²SCAN": 14.2, "HSE06": 13.4, "PBEsol": 13.6}}, "hop": {"largest_moves_between_its_ends": "S by (-0.8, 1.3, 0.0) Å, N by (-0.1, 0.0, -1.0) Å and N by (0.1, 0.1, 1.0) Å", "barrier_eV": {"r²SCAN": 1.19, "HSE06": 1.19, "PBEsol": 1.13}, "migration_dipole_eV": {"r²SCAN": [-0.7, -0.1, 22.2, -1.7, 0.3, 2.8], "HSE06": [-0.8, 0.5, 21.7, -1.8, 0.7, 2.9], "PBEsol": [-0.1, 0.5, 20.1, -1.4, 0.5, 2.6]}, "migration_volume_Å3": {"r²SCAN": 6.2, "HSE06": 6.1, "PBEsol": 6.2}, "slopes_of_the_barrier": {"meV_per_%_of_biaxial_strain": {"(0 0 1)": {"r²SCAN": 130, "HSE06": 128, "PBEsol": 117}}, "meV_per_%_of_strain_under_uniaxial_stress": {"[1 0 0]": {"r²SCAN": 50, "HSE06": 54, "PBEsol": 45}, "[1 1 0]": {"r²SCAN": 14, "HSE06": 9, "PBEsol": 10}, "[0 1 0]": {"r²SCAN": 75, "HSE06": 74, "PBEsol": 68}}}, "classical_rates_with_an_assumed_prefactor_of_1e13_per_s": {"at_400_°C": {"log10_of_hops_per_s": {"r²SCAN": 4.1, "HSE06": 4.1, "PBEsol": 4.5}, "factor_at_1_GPa_of_pressure": {"r²SCAN": 0.51, "HSE06": 0.52, "PBEsol": 0.51}, "range_of_the_methods_in_decades": 0.4}, "at_1000_°C": {"log10_of_hops_per_s": {"r²SCAN": 8.3, "HSE06": 8.3, "PBEsol": 8.5}, "factor_at_1_GPa_of_pressure": {"r²SCAN": 0.7, "HSE06": 0.71, "PBEsol": 0.7}, "range_of_the_methods_in_decades": 0.2}}}, "agreement_of_the_methods": "Each of the defect's volumes and slopes has 3 methods. Of the 9 that aren't close to zero, they agree on every sign, and their range is a median 9% of the largest size.", "series_in_r²SCAN": {"hydrostatic_pressure": {"volume_change_%": [-1.5, 0.0, 1.5], "pressure_GPa": [3.24, 0.0, -3.05], "lowest_form": {"mean_distance_from_S_to_its_4_nearest_Al_Å": [2.204, 2.213, 2.223]}, "saddle": {"mean_distance_from_S_to_its_3_nearest_Al_Å": [2.138, 2.149, 2.162]}, "barrier_eV": [1.309, 1.185, 1.067]}, "biaxial_strain_on_(0 0 1)": {"strain_%": [-2.0, -1.0, 0.0, 1.0, 2.0], "stress_GPa": [-10.58, -5.08, 0.0, 4.68, 8.97], "volume_change_per_unit_strain": 1.45, "lowest_form": {"mean_distance_from_S_to_its_4_nearest_Al_Å": [2.196, 2.204, 2.213, 2.223, 2.234]}, "saddle": {"mean_distance_from_S_to_its_3_nearest_Al_Å": [2.141, 2.143, 2.149, 2.157, 2.162]}, "barrier_eV": [0.883, 1.044, 1.185, 1.305, 1.408]}, "uniaxial_stress_along_[1 0 0]_unless_another_is_named": {"strain_%": [-1.0, 0.0, 1.0], "stress_GPa": [-3.56, 0.0, 3.39], "volume_change_per_unit_strain": 0.52, "lowest_form": {"direction": ["[0 1 0]", null, "[1 0 0]"], "mean_distance_from_S_to_its_4_nearest_Al_Å": [2.211, 2.213, 2.217]}, "saddle": {"direction": ["[0 1 0]", null, "[1 1 0]"], "mean_distance_from_S_to_its_3_nearest_Al_Å": [2.147, 2.149, 2.151]}, "barrier_eV": [1.112, 1.185, 1.222]}}, "run_times": ["r²SCAN relaxation and search for lower states of the perfect supercell, in the DFT code (160 atoms): 79 s on 8 vCPUs (AMD EPYC).", "r²SCAN relaxation and search for lower states, in the DFT code (161 atoms): 86 s on 8 vCPUs (AMD EPYC).", "r²SCAN relaxations and searches for lower states under strain of the perfect supercell, in the DFT code, 5 runs (160 atoms): 119 to 241 s each on 8 vCPUs (AMD EPYC).", "r²SCAN relaxations and searches for lower states under strain, in the DFT code (161 atoms): 2,482 s on 8 vCPUs (Intel Xeon).", "r²SCAN saddle search and search for lower states, in the DFT code (161 atoms): 419 s on 8 vCPUs (AMD EPYC).", "r²SCAN saddle searches and searches for lower states under strain, in the DFT code (161 atoms): 4,660 s on 8 vCPUs (Intel Xeon).", "HSE06 relaxation and search for lower states of the perfect supercell, in the DFT code (160 atoms): 27 s on one H200.", "HSE06 relaxation and search for lower states, in the DFT code (161 atoms): 2,521 s on 8 vCPUs (Intel Xeon).", "HSE06 saddle search and search for lower states, in the DFT code (161 atoms): 928 s on 8 vCPUs (AMD EPYC).", "PBEsol relaxation and search for lower states of the perfect supercell, in the DFT code (160 atoms): 36 s on 8 vCPUs (AMD EPYC).", "PBEsol relaxation and search for lower states, in the DFT code (161 atoms): 158 s on 8 vCPUs (Intel Xeon).", "PBEsol saddle search and search for lower states, in the DFT code (161 atoms): 109 s on 8 vCPUs (Intel Xeon)."]}